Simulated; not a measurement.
{"formula": "TlBa2PrCu2O7", "space_group": "P4/mmm", "property": "electronic permittivity and Born charges", "method": {"name": "HSE06 perturbation theory, with the ions held, on the structure from r²SCAN, in its magnetic order", "program": "our DFT code", "known_error": "In our tests of HSE06 on 15 magnetic insulators, beside four in which it gave no value or didn't finish, the electronic permittivity was typically 6% from the measured one, and no crystal's mean error was much over 10%, except in two compounds of Eu, whose values were 20 and 51% too high, but no tested crystal had 4f in the core."}, "notes": ["The indices and the reflectance, at normal incidence, hold well below the gap and above the vibrations, and the polarisability is by Clausius and Mossotti's relation. A single permittivity is a mean over directions, and the single index and the reflectance follow from the mean electronic permittivity. The principal indices are listed lowest first, and the birefringence is their spread.", "Tensors have x along a and y in the plane of a and b, and a Born tensor is that of the atom at its site's listed position, with a row for each direction of the field. An element's sites are numbered in the structure's order.", "The values leave out spin–orbit coupling.", "The remaining notes are on the crystal's structure and ground state.", "Pr is calculated as trivalent, with its 4f electrons held in the core, so their moment and levels are left out. Its PAW file is pslibrary's, regenerated with an added f projector that was set by agreement with VASP.", "Pr's filled 4f level can really lie above the anions' bands, and narrow the gap greatly.", "The ground state's values with spin–orbit coupling are our DFT code's without it, plus the changes that VASP finds in r²SCAN, since our DFT code can't add it with our PAW files that hold 4f electrons in the core.", "r²SCAN can choose the wrong magnetic order, or give one to a crystal that really has none."], "caution": "Some of these results are doubtful; see the notes after them.", "values": {"electronic_permittivity": 5.03, "refractive_index": 2.24, "principal_refractive_indices": [2.19, 2.268, 2.268], "birefringence": 0.079, "reflectance_below_the_gap": 0.147, "electronic_polarisability_Å3_per_formula_unit": 26.3, "electronic_permittivity_tensor": [[5.15, 0, 0], [0, 5.15, 0], [0, 0, 4.79]], "born_charges_e": [{"site": "Tl", "mean": 3.12, "tensor": [[3.4, 0, 0], [0, 3.4, 0], [0, 0, 2.57]]}, {"site": "Ba", "mean": 2.71, "tensor": [[2.53, 0, 0], [0, 2.53, 0], [0, 0, 3.06]]}, {"site": "Pr", "mean": 4.21, "tensor": [[3.87, 0, 0], [0, 3.87, 0], [0, 0, 4.88]]}, {"site": "Cu", "mean": 2.06, "tensor": [[2.54, 0, 0], [0, 2.54, 0], [0, 0, 1.11]]}, {"site": "O1", "mean": -2.73, "tensor": [[-2.93, 0, 0], [0, -2.93, 0], [0, 0, -2.32]]}, {"site": "O2", "mean": -2.2, "tensor": [[-2.11, 0, 0], [0, -2.11, 0], [0, 0, -2.37]]}, {"site": "O3", "mean": -2.44, "tensor": [[-2.15, 0, 0], [0, -2.97, 0], [0, 0, -2.18]]}]}, "structure": {"cell": {"a": 3.892, "c": 12.68}, "sites": [["Tl", "1a", 0, 0, 0], ["Ba", "2h", 0.5, 0.5, 0.2034], ["Pr", "1d", 0.5, 0.5, 0.5], ["Cu", "2g", 0, 0, 0.3638], ["O", "1c", 0.5, 0.5, 0], ["O", "2g", 0, 0, 0.1636], ["O", "4i", 0, 0.5, 0.3771]], "relaxed_in": "r²SCAN", "starting_structure": "a calculated one from the Open Quantum Materials Database"}, "ground_state": {"method": "r²SCAN", "program": "our DFT code", "energy_above_hull_meV_per_atom": 0, "magnetic_order_without_4f_moments": "antiferromagnetic"}, "notes_on_the_results": {"notes": ["Where the gap without exact exchange is narrow or closed, as it is here, HSE06's electronic permittivity can be far off.", "The structure's stability wasn't tested in HSE06. In r²SCAN a vibration at Γ is imaginary, at 152i cm⁻¹.", "The remaining notes are on the crystal's structure and ground state.", "Without a U, the gap in r²SCAN of a compound with moments on an open d shell can be several times too narrow."]}, "run_times": {"this_property": ["Our DFT code, HSE06 single point (26 atoms, 32 k-points, spin-polarised): 13 min on 16 vCPUs (Intel Xeon).", "Our DFT code, HSE06 DFPT permittivity and Born charges with their ground state (26 atoms, 32 k-points, spin-polarised): 72 min on 32 vCPUs (Intel Xeon).", "Together these used 42 vCPU-hours."]}}